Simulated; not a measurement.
{"defect": "interstitial Zn", "place": "1.9 Å into the amorphous InGaZn₄O₇ from interface 1, amorphous InGaZn₄O₇ under amorphous Al₂O₃", "stack": "amorphous Al₂O₃ on amorphous InGaZn₄O₇", "series": ["interstitial Zn in a stack of amorphous Al₂O₃ on amorphous InGaZn₄O₇, by its depth at interface 1, amorphous InGaZn₄O₇ under amorphous Al₂O₃"], "model": "The clean cell has 273 atoms and is 11.0 × 11.0 Å in the plane. It repeats 14 Å of amorphous InGaZn₄O₇ and 11 Å of amorphous Al₂O₃, with no vacuum. The periodic stack has 14 Å of amorphous InGaZn₄O₇ and 11 Å of amorphous Al₂O₃, with two abrupt interfaces and no hydrogen. Both glasses were melted and quenched together, with walls to keep their cations from mixing, on the learned potential NEP89, and then annealed on the learned potential PET-MAD, while a restraint kept the layers from polarising along the normal. This one was chosen from 10 that r²SCAN relaxed, by their energies, gaps, built-in fields and odd coordinations. r²SCAN aged it by keeping whichever of 490 local disturbances lowered it, and relaxed its atoms and its period at a fixed area. The disorder of so small a cell leaves a built-in field of about 0.6 V/nm in the amorphous Al₂O₃, in r²SCAN. It is one model of many possible local structures.", "method": "Plane-wave PAW DFT in our DFT code, with waves that fade out about a cutoff of 510 eV and end at 561, the one k-point (¼, ¼, ¼) and 0.01 eV of Gaussian smearing. The meta-GGA r²SCAN and the screened hybrid HSE06 each relaxed all the atoms, at a fixed lattice. The learned potential PET-MAD, which knows no charge, relaxed 84 starts near this site and proposed 32 forms. Rough neutral single points, and then the relaxed states' orbitals, suggested which charges could be stable with the Fermi level between about -0.1 and 4.1 eV on HSE06's scale below. No charge past ±4 was tried, nor past ±2 in a cell that differs from the clean one only by an O atom or an added H. r²SCAN relaxed the likeliest forms, and some that were built by rule, with the charge +2, +1 or 0. In each charge that it held, it also relaxed any new form among the lowest two that another learned potential found from those forms and 32 or more distortions. That search had two rounds, whose starts and forms are counted together, repeats included. The second had more and other distortions, and handed up to twice as many forms to r²SCAN. HSE06 relaxed the lowest of them and further starts, with the charge +2 or +1. Each charge's lowest state was then solved again, in every functional, with a free spin and a search for lower electronic states. A charge counts only if it stays at the defect. Its periodic images are removed by this study's own solution of Komsa and Pasquarello's model, with a Gaussian charge and a fitted dipole between layers of calculated permittivity, lined up at the far atoms. As a check, HSE06 relaxed each state again in a cell of twice the area, without that search. A layer's band edges are calculated apart, in the same functional on a k-mesh, and lined up by the potential at its inner atoms. They are the bulk material's, and lack a thin layer's confinement, though a monolayer's are those of the lone sheet. A crystal's have r²SCAN's shift from spin–orbit coupling, which nothing else has, and a glass's lie in the tails of its bands. No energy has vibrations or temperature.", "known_errors": "Against 10 measured levels of dangling bonds at Si and SiC under SiO₂, HSE06 was 0.58 eV off on average (28% of the gap). That failed our check, as it did no better between like cases than predicting no change. On Si its +1/0 levels were on average 0.31 eV too low (28%), and its 0/−1 levels 0.13 eV too high (12%). On SiC those of a C adatom over a second-layer C, which may not be the measured centre, were 2.01 eV too high (62%). Against 46 measured levels of main-group defects in bulk crystals, placed in the middle of such stacks' channels, HSE06 gave a value for 43, and was 0.13 eV off on average (7% of the gap). That missed our marks, but beat predicting no change between like cases. Against 24 measured levels of transition metals placed likewise, HSE06 was 0.18 eV off on average (13% of the gap). That passed our check. Against 9 measured levels in insulators, which are less surely assigned, HSE06 gave a value for 7, and was 0.54 eV off on average (8% of the insulator's calculated gap), mostly too low. That missed our marks, but beat predicting no change between like cases. Against 36 measured valence offsets at insulators, HSE06 was 0.73 eV off on average (36% of their size), mostly too low. That missed our marks, but beat predicting no change between like cases. HSE06's isotropic hyperfine couplings were a median of 22% from 9 measured ones. That missed our marks, but beat predicting no change between like cases. A 4×4 k-mesh moved r²SCAN's formation energies of seven defects by up to 0.03 eV (about 1%) in a stack on Si that is 12 Å wide, and a Si vacancy's by 0.18 eV (about 5%) in one of 11 Å. The search for forms had one round unless the method says two, and it can miss a lower one, above all in a glass. After one round, a harder search put some charge over 0.1 eV lower in r²SCAN in 18 of 70 random defects, by 0.55 eV on average (19% of those formation energies) and up to 1.3. After two, a third round did so in 8 of 50 others, by 0.47 eV on average (23% of those formation energies) and up to 1.0. A state with fewer than two unpaired electrons had our DFT code's light search for lower electronic states, and its standard one lowered none of 180 such states. In 139 defects, VASP's r²SCAN levels on the same structures differed by 0.02 eV on average (0.8% of the first layer's HSE06 gap).", "notes": ["In HSE06 these atoms have left their sites in the clean stack, by up to 2.0 Å: in charge +2, Zn61. The energies and levels of such a charge include that rearrangement.", "In HSE06's charge +2 the added atom has displaced one of the stack's own, which leaves Zn61 as the interstitial. ", "None of the other charges that were tried gave HSE06 a deep level in that range. This cell can't show a shallow level.", "In HSE06 the valence band of amorphous Al₂O₃ reaches into the gap of amorphous InGaZn₄O₇, to 0.15 eV, so a level or a Fermi level under that lies in that band."], "conventions": "Edges, levels and orbitals count from each functional's own valence edge of amorphous InGaZn₄O₇, where that layer comes nearest to the defect. A formation energy has the Fermi level there, and exchanges atoms with hcp Zn. A solid element has its r²SCAN structure, a dense k-mesh, and no spin unless it's Cr, Mn, Fe, Co or Ni. A hybrid's energy for a metal is a doubtful zero, as the program often warned there of an unstable state, and its search lowered Co and Ni by 0.1 to 0.3 eV an atom. Atoms keep their numbers in the clean stack. The near atoms' places count from the defect's centre, with z across the layers. Each is at its periodic image nearest that, so a bond may cross the cell's edge. An IAO charge is an atom's charge in our DFT code's intrinsic atomic orbitals.", "band_edges_eV": {"HSE06": {"amorphous InGaZn₄O₇": {"valence": 0.0, "conduction": 2.47}, "amorphous Al₂O₃": {"valence": 0.15, "conduction": 5.59}}, "HISS": {"amorphous InGaZn₄O₇": {"valence": 0.0, "conduction": 3.4}, "amorphous Al₂O₃": {"valence": 0.06, "conduction": 6.57}}, "TASK": {"amorphous InGaZn₄O₇": {"valence": 0.0, "conduction": 2.25}, "amorphous Al₂O₃": {"valence": 0.02, "conduction": 6.13}}, "r²SCAN": {"amorphous InGaZn₄O₇": {"valence": 0.0, "conduction": 1.32}, "amorphous Al₂O₃": {"valence": 0.1, "conduction": 4.47}}}, "lowest held charges as the Fermi level rises through the gap of amorphous InGaZn₄O₇": {"HSE06": ["+2"], "HISS": ["+2"], "TASK": ["+2"], "r²SCAN": ["+2"]}, "charge_states": [{"charge": "+2", "formation_energy_eV": {"HSE06": -4.53, "HISS": -5.65, "r²SCAN": -2.95}, "in_HSE06": {"net_spin_moment_mu_B": 0, "atoms": [{"atom": "Zn274", "bonds_angstrom": {"O245": 1.919, "O123": 2.058, "O239": 2.063, "O228": 2.075}, "bond_angles_degrees": [95.5, 98.9, 100.7, 114.6, 118.6, 128.8], "iao_charge": 1.51}, {"atom": "Zn61", "bonds_angstrom": {"O122": 1.94, "O81": 1.996, "O239": 1.998, "O219": 2.08}, "bond_angles_degrees": [90.9, 92.3, 97.5, 119.5, 123.3, 124.7], "iao_charge": 1.47, "iao_charge_in_the_clean_stack": 1.51}, {"atom": "O123", "bonds_angstrom": {"Zn52": 1.959, "Zn53": 1.982, "Zn28": 2.04, "Zn274": 2.058}, "bond_angles_degrees": [88.3, 93.0, 107.9, 119.4, 122.1, 128.7], "iao_charge": -1.39, "iao_charge_in_the_clean_stack": -1.4}, {"atom": "O245", "bonds_angstrom": {"Al163": 1.759, "Al146": 1.786, "Zn274": 1.919}, "bond_angles_degrees": [104.1, 104.3, 130.2], "iao_charge": -1.02, "iao_charge_in_the_clean_stack": -1.02}, {"atom": "Zn62", "bonds_angstrom": {"O114": 1.896, "O142": 1.903, "O258": 2.014, "O81": 2.09}, "bond_angles_degrees": [85.7, 89.5, 100.9, 103.9, 130.3, 134.4], "iao_charge": 1.5, "iao_charge_in_the_clean_stack": 1.52}, {"atom": "O239", "bonds_angstrom": {"Al166": 1.855, "Al180": 1.976, "Zn61": 1.998, "Zn274": 2.063}, "bond_angles_degrees": [102.5, 105.6, 106.0, 112.0, 112.1, 118.6], "iao_charge": -1.05, "iao_charge_in_the_clean_stack": -1.07}, {"atom": "Zn64", "bonds_angstrom": {"O88": 1.925, "O112": 1.947, "O103": 2.028, "O90": 2.068}, "bond_angles_degrees": [90.0, 90.9, 95.9, 97.3, 142.5, 157.8], "iao_charge": 1.49, "iao_charge_in_the_clean_stack": 1.49}, {"atom": "O219", "bonds_angstrom": {"Zn45": 1.976, "Zn61": 2.08, "In14": 2.1, "Zn28": 2.194}, "bond_angles_degrees": [76.7, 99.0, 101.0, 109.5, 115.7, 149.4], "iao_charge": -1.23, "iao_charge_in_the_clean_stack": -1.23}], "new_bonds_angstrom": {"Zn61–O81": 2.0, "Zn61–O219": 2.08, "Zn62–O258": 2.01, "O123–Zn274": 2.06, "O228–Zn274": 2.08, "O239–Zn274": 2.06, "O245–Zn274": 1.92}, "broken_bonds_angstrom": {"Zn61–O123": 3.02, "Zn61–O245": 4.14, "Zn62–O239": 3.13, "Zn64–O219": 2.98}, "largest_move_of_a_host_atom_angstrom": {"within 5 Å": 2.03, "beyond": 0.93}, "included_correction_for_periodic_images_eV": 0.19, "near_atoms_angstrom": {"Zn274": [0.0, 0.0, 0.0], "O245": [-1.8, 0.66, -0.14], "O123": [0.22, -0.73, -1.91], "O239": [1.55, 1.36, 0.07], "O228": [-0.31, -1.05, 1.76], "Zn52": [1.9, -1.56, -1.34], "Al163": [-1.81, 2.1, 0.87], "Al146": [-2.81, -0.81, -0.05], "O70": [2.13, -0.45, 2.13], "O255": [-1.94, -2.4, 0.13], "Al166": [2.95, 0.5, 0.93], "Al168": [1.26, -2.07, 2.0], "O215": [1.54, -2.73, 0.26], "Zn61": [1.77, 1.87, -1.85], "O116": [-0.44, 3.16, 0.3], "O257": [-1.46, 1.54, 2.5], "Al180": [1.11, 2.92, 1.2], "Zn53": [-1.25, -1.78, -2.73], "O122": [0.2, 2.07, -2.97], "Zn28": [0.58, 0.3, -3.64], "O219": [2.71, 0.65, -3.25], "O114": [2.59, 3.72, 0.58], "Zn45": [4.37, 0.17, -2.27], "O81": [2.49, 3.61, -2.49], "Zn62": [3.77, 3.36, -0.86], "O142": [4.85, 1.87, -1.35], "O103": [0.93, -0.15, -5.47], "Zn64": [2.57, -1.34, -5.46], "In14": [3.57, 1.64, -4.89], "O88": [4.04, -2.35, -4.72], "O112": [1.49, -2.89, -5.92], "O258": [5.03, 4.58, -1.85], "O90": [3.9, 0.03, -6.25]}}, "change of HSE06's formation energy in a cell of twice the area, eV": 0.14, "higher_forms_without_the_electronic_search": {"HSE06": [{"eV_higher": 0.07, "net_spin_moment_mu_B": 0, "new_bonds_angstrom": {"Zn61–Zn62": 2.6, "Zn61–O81": 1.92, "Zn61–O219": 1.98, "Zn62–O258": 1.98, "O122–Zn274": 2.11, "O123–Zn274": 1.96, "O239–Zn274": 2.09, "O245–Zn274": 1.88}, "broken_bonds_angstrom": {"Zn61–O123": 3.24, "Zn61–O245": 4.47, "Zn62–O239": 3.06, "Zn64–O219": 2.96}}], "r²SCAN": [{"eV_higher": 0.1, "net_spin_moment_mu_B": 0, "new_bonds_angstrom": {"Zn61–Zn62": 2.58, "Zn61–O81": 1.93, "Zn61–O219": 1.98, "Zn62–O258": 1.98, "O122–Zn274": 2.1, "O123–Zn274": 1.96, "O239–Zn274": 2.1, "O245–Zn274": 1.88}, "broken_bonds_angstrom": {"Zn61–O123": 3.25, "Zn61–O245": 4.47, "Zn62–O239": 3.05, "Zn64–O219": 2.95}}, {"eV_higher": 0.36, "net_spin_moment_mu_B": 0, "new_bonds_angstrom": {"Zn34–O143": 2.12, "Zn38–O77": 2.06, "O78–Zn274": 1.93, "O104–Zn274": 1.97, "Al146–O228": 1.78, "Al176–O236": 2.28, "O255–Zn274": 2.05, "O269–Zn274": 1.9}, "broken_bonds_angstrom": {"Ga3–O77": 2.53, "Ga9–O104": 2.81, "Zn24–O255": 2.53, "Zn34–O222": 2.64, "Zn38–O269": 3.23, "O78–Al146": 3.76, "O101–Al144": 2.3, "Al146–O269": 2.8, "Al149–O257": 2.77}}, {"eV_higher": 0.55, "net_spin_moment_mu_B": 0, "new_bonds_angstrom": {"Zn62–O258": 2.17, "O101–Al186": 2.03, "O104–Al146": 2.07, "O123–Zn274": 2.0, "O228–Zn274": 1.96, "O245–Zn274": 1.91, "O255–Zn274": 2.14}, "broken_bonds_angstrom": {"Ga9–O104": 3.02, "Zn61–O123": 2.44, "Zn61–O245": 3.18, "Zn62–O239": 2.87, "O101–Al149": 2.77}}]}}], "charges_tried_and_not_held": {"HSE06": {"+1": "an electron lay in the stack's own empty states, wholly or in part"}, "r²SCAN": {"+1": "an electron lay in the stack's own empty states, wholly or in part", "0": "an electron lay in the stack's own empty states, wholly or in part"}}, "agreement_of_the_functionals": {"formation_energies_of_one_sign": "1 of 1"}, "run_times": ["r²SCAN relaxation in our DFT code, 7 runs (273 to 274 atoms): 41 to 643 s each on 16 vCPUs (AMD EPYC, AMD EPYC 9755, Intel Xeon, Intel Xeon 6975P-C).", "search of the defect's forms with the learned potential PET-MAD, 2 runs (274 atoms): 335 to 413 s each on 16 vCPUs (Intel Xeon).", "r²SCAN single point with a search for lower states in our DFT code, 2 runs (273 to 274 atoms): 156 to 975 s each on 16 vCPUs (AMD EPYC, Intel Xeon).", "r²SCAN rough single points on the proposed forms in our DFT code, 6 runs (274 atoms): 105 to 199 s each on 16 vCPUs (AMD EPYC, AMD EPYC 9755, Intel Xeon, Intel Xeon 6975P-C).", "relaxations with a learned potential, and not DFT, 2 runs (274 atoms): 10 s each on one shared H100.", "r²SCAN relaxation in our DFT code, 5 runs (273 to 274 atoms): 13 to 14 s each on one H100.", "HSE06 relaxation in our DFT code (273 atoms): 400 s on 16 vCPUs (AMD EPYC).", "HSE06 single point with a search for lower states in our DFT code (273 atoms): 607 s on 32 vCPUs (AMD EPYC).", "HSE06 relaxation in our DFT code, 4 runs (274 to 547 atoms): 19 to 47 s each on one H100.", "HSE06 single point with a search for lower states in our DFT code (274 atoms): 39 s on one H100.", "HISS single point with a search for lower states in our DFT code (274 atoms): 61 s on one H100.", "HISS single point with a search for lower states in our DFT code (273 atoms): 625 s on 32 vCPUs (AMD EPYC).", "TASK single point with a search for lower states in our DFT code (274 atoms): 15 s on one H100.", "TASK single point with a search for lower states in our DFT code (273 atoms): 135 s on 16 vCPUs (AMD EPYC).", "HSE06 relaxation in our DFT code (546 atoms): 30 s on one H200."]}